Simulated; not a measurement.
{"formula": "CsBaAs", "space_group": "Pnma", "property": "relaxed structure and formation energy", "method": {"name": "r²SCAN+rVV10", "program": "dft"}, "notes": ["A learned potential took the relaxation's first steps, and DFT finished it. No distortion of lower symmetry was looked for, except any that an order of spins or orbitals brings, so the crystal may be unstable against one.", "The hull is built from a list of measured and predicted phases of these elements, in the same method. Most of those were relaxed by a learned potential and then loosely by DFT, which in a few left the potential's cell as it was.", "The formation energy is relative to bcc Cs, bcc Ba and grey As.", "Our list of phases has no other structure of this formula, so none was compared.", "The gap in r²SCAN+rVV10 is typically 20 to 30% too narrow, by our tests."], "values": {"formation_energy_eV_per_atom": -1.023, "energy_above_hull_meV_per_atom": 0, "cohesive_energy_eV_per_atom": 3.04, "band_gap_eV": 1.55, "gap_is_direct": true, "least_direct_gap_eV": 1.55, "density_g_per_cm3": 4.74, "volume_Å3_per_atom": 40.29, "magnetic_order": "none", "dimensions_of_bonding": 3, "is_polar": false, "nearest_neighbours_Å": {"Ba–As": 3.26, "Cs–As": 3.7}, "neighbours": {"Cs": "5 As (1 at 3.70, 2 at 3.92 and 2 at 4.08 Å) and 6 Ba at 3.92 to 4.25 Å [1 more As at 4.50 Å]", "Ba": "4 As (1 at 3.26, 1 at 3.27 and 2 at 3.29 Å) [BaAs₄, with angles of 98, 113, 114 and 115°]", "As": "4 Ba (1 at 3.26, 1 at 3.27 and 2 at 3.29 Å) and 5 Cs (1 at 3.70, 2 at 3.92 and 2 at 4.08 Å)"}, "lowest_mixture_of_other_formulas": [{"formula": "Ba3As2", "space_group": "I-42d", "share_of_atoms": 0.556, "formation_energy_eV_per_atom": -1.353, "structure_is_by_analogy": true}, {"formula": "Cs3As", "space_group": "P6_3cm", "share_of_atoms": 0.444, "formation_energy_eV_per_atom": -0.464, "structure_is_from": "the Materials Project"}], "energy_above_that_mixture_meV_per_atom": -65}, "structure": {"cell": {"a": 9.326, "b": 5.536, "c": 9.364}, "sites": [["Cs", "4c", 0.0109, 0.25, 0.1673], ["Ba", "4c", 0.1533, 0.25, 0.585], ["As", "4c", 0.303, 0.25, 0.8993]], "relaxed_in": "r²SCAN+rVV10", "before_relaxation": {"source": "a calculated one from the Open Quantum Materials Database", "space_group": "Pnma", "cell": {"a": 9.565, "b": 5.606, "c": 9.514}, "sites": [["Cs", "4c", 0.0193, 0.25, 0.1663], ["Ba", "4c", 0.1512, 0.25, 0.5843], ["As", "4c", 0.3052, 0.25, 0.8974]]}}, "notes_on_the_results": {"notes": ["Through its 4 As, Ba shares edges with 2 Ba, and corners with 8 Ba (Ba–As–Ba 114 to 122°). That count leaves out Cs.", "The relaxed crystal is itself among the listed phases, one from OQMD.", "No moments survive from a start with parallel spins.", "The band gap is direct, at Γ."], "on_the_method": {"known_error": "On compounds with a large volume per atom in our tests, it missed measured formation enthalpies by 0.06 eV per atom and volumes by 1.7% on average. Its competing phases and elements may have used any of our builds. Put on one zero, their energies agreed within 0.13 meV per atom in nine of ten, but about one magnetic run in fifty ended in another state."}}, "run_times": {"relaxation_and_ground_state": ["The learned potential PET-MAD, first guess at the structure, which DFT may not use (12 atoms): 11 s on 4 vCPUs (Intel Xeon).", "r²SCAN+rVV10 single point (12 atoms, 24 k-points, spin-polarised): 10 s on 4 vCPUs (AMD EPYC).", "r²SCAN+rVV10 relaxation, 2 runs (12 atoms): 9 s (90 k-points, 2 steps) and 10 s (24 k-points, 6 steps) on 16 vCPUs (AMD EPYC).", "r²SCAN+rVV10 single point with band energies (12 atoms, 24 k-points, bands at 35 k-points): 9 s on 16 vCPUs (AMD EPYC).", "r²SCAN+rVV10 single point with band energies (12 atoms, 24 k-points, bands at 4 k-points): 7 s on 4 vCPUs (AMD EPYC).", "Together these used 9.3 vCPU-minutes."]}}